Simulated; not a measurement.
{"formula": "LuCl3", "space_group": "C2/m", "property": "Bader charges", "method": {"name": "r²SCAN+rVV10, with Bader's analysis of the density", "program": "our DFT code", "known_error": "In our tests on over 100 crystals, our DFT code's and VASP's mean charges of an element differed by 0.01 e in the median, and by about 0.3 e at most, in perchlorates, where our DFT code's match a calculation with all the electrons."}, "notes": ["A Bader charge is not an oxidation state: in a salt it's usually smaller, and in an alloy it also counts how the atoms share the space.", "Our own script averages the atoms' charges, and gives any maximum of the density on a bond between two like atoms of a non-metal or metalloid to those atoms.", "The remaining notes are on the crystal's structure and ground state.", "The gap of a halide in r²SCAN+rVV10 is typically 25 to 35% too narrow, by our tests."], "values": {"mean_charges_e": {"Lu": 2.13, "Cl": -0.71}, "mean_basin_volumes_Å3": {"Lu": 13.2, "Cl": 32.7}}, "structure": {"cell": {"a": 6.645, "b": 11.477, "c": 6.317, "beta": 110.34}, "sites": [["Lu", "4g", 0, 0.1664, 0], ["Cl", "4i", 0.2217, 0, 0.2489], ["Cl", "8j", 0.2422, 0.1775, 0.7571]], "relaxed_in": "r²SCAN+rVV10", "starting_structure": "a calculated one from the Alexandria database"}, "ground_state": {"method": "r²SCAN+rVV10", "program": "our DFT code", "energy_above_hull_meV_per_atom": 0, "magnetic_order": "none"}, "run_times": {"this_property": ["Our DFT code, r²SCAN+rVV10 single point with Bader charges (8 atoms, 192 k-points): 41 s on 4 vCPUs (Intel Xeon)."]}}